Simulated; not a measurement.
{"formula": "Pr3Ru2Ge2", "space_group": "Pbcm", "property": "orbital make-up of the electronic states", "method": {"name": "r²SCAN, with Löwdin's projections of the states", "program": "our DFT code", "known_error": "In our tests on 61 crystals, our DFT code and VASP agreed within 0.05 eV on a centre and 1 point on a share nine times in ten, but another choice of orbitals often changes a share by 10 to 60% of itself, and typically moves a centre by 0.1 eV, or by 0.3 for an early metal's d and 0.7 for a metal's p."}, "notes": ["Our DFT code projects the states on free atoms' orbitals, made orthogonal by Löwdin's method, and our own script averages over energy, so counts and shares are approximate.", "A shell's centre is the mean energy of the middle 80% of its filled states, over all its element's atoms, and its marks are the means around their 10% and 90% points. Its count includes its share of the bonds, so a formally empty shell has one too.", "Energies are from the Fermi level, and states are counted down to −12 eV, or −17 for Pr 5d, Ge 4s and Ge 4p. A shell may have gaps between its marks, so its centre is a mean and needn't be a level. Weight in a distant band can pull a mark far out, and the centre too.", "Densities of states are of both spins, and are converged to about 5%, except beside narrow peaks and in dips. Those at the Fermi level are averaged over about 0.1 eV, so beside a steep edge they take in its tail.", "The rest of the states lies in shells that aren't named, such as most elements' outer s, or in no orbital, as between the atoms. Most metals' empty p shells aren't projected on, so their neighbours' counts and shares take in part of that weight.", "The d shell of Pr is wide enough to take in part of the neighbours' states, so its weight in the filled states and at the Fermi level can be too high.", "The remaining notes are on the crystal's structure and ground state.", "Pr is calculated as trivalent, with its 4f electrons held in the core, so their moment and levels are left out. Its PAW file is pslibrary's, regenerated with an added f projector that was set by agreement with VASP."], "structure": {"cell": {"a": 5.781, "b": 7.989, "c": 13.723}, "sites": [["Pr", "4d", 0.1286, 0.2378, 0.25], ["Pr", "8e", 0.3494, 0.5968, 0.0985], ["Ru", "8e", 0.1465, 0.5298, 0.5894], ["Ge", "4c", 0.1108, 0.25, 0], ["Ge", "4d", 0.3597, 0.8896, 0.25]], "relaxed_in": "r²SCAN", "starting_structure": "a calculated one from the Materials Project"}, "values": {"filled_shells": {"Pr 5d": {"electrons_per_atom": 2.1, "centre_eV": -2.09, "lower_mark_eV": -5.4, "upper_mark_eV": -0.5}, "Ru 4d": {"electrons_per_atom": 7.5, "centre_eV": -1.88, "lower_mark_eV": -3.5, "upper_mark_eV": -0.7}, "Ge 4s": {"electrons_per_atom": 1.3, "centre_eV": -8.63, "lower_mark_eV": -9.2, "upper_mark_eV": -6.4}, "Ge 4p": {"electrons_per_atom": 2.9, "centre_eV": -2.53, "lower_mark_eV": -4.0, "upper_mark_eV": -0.6}}, "states_at_the_fermi_level_per_eV_per_atom": 0.36, "mean_states_per_eV_per_atom_in_ranges_from_the_fermi_level": {"−1.5 to 0 eV": 0.92, "−0.3 to 0 eV": 0.55, "0 to 0.3 eV": 0.39, "0 to 1.5 eV": 0.75}, "shares_at_the_fermi_level_percent": {"Pr 5d": 38, "Ru 4d": 33, "Ge 4p": 18, "Ge 4s": 1, "the rest": 9}, "states_at_the_fermi_level_per_eV_per_atom_of_its_element": {"Pr 5d": 0.32, "Ru 4d": 0.41, "Ge 4s": 0.016, "Ge 4p": 0.23}}, "ground_state": {"method": "r²SCAN", "program": "our DFT code", "energy_above_hull_meV_per_atom": 11, "magnetic_order_without_4f_moments": "none"}, "notes_on_the_results": {"notes": ["Within 1.5 eV of the Fermi level the density of states, per eV and atom and averaged over about 0.1 eV, is highest (1.45) at the lower end of that range. Within 1.5 eV of the Fermi level it is lowest (0.34) at +0.05 eV."]}, "run_times": {"this_property": ["Our DFT code, r²SCAN single point with density of states (28 atoms, 90 k-points, 540-point k-mesh for the density of states): 2.9 min on 16 vCPUs (AMD EPYC)."]}}